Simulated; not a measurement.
{"subject": "A step of wet etching: the Si–N bond of Si(CH₂SiH₃)(OH)₂–NHSiH₃, attacked in water by HF, with 3 further water molecules", "context": "The cluster is a free molecule that stands for one site of SiCN, with no lattice to hold it. The etchant is met in dilute HF. Clusters and etchants are crossed systematically, so this needn't be a workable etch, and one step's rate isn't a film's etch rate.", "cluster_smiles": "O[Si:1](O)(C[SiH3])[NH:2][SiH3]", "etchant_smiles": "[FH:3]", "numbered_atoms": "1 is the centre, 2 leaves it, and 3 or an atom like it attacks. Protons on N, O, S and halogens are free to move, so the names are of the starting forms.", "total_charge": 0, "method": {"search": "A learned potential (OrbMol-v2), with a correction for the solvent that we fitted to DFT, searched at random for the complexes, intermediates and saddles, with protons passing directly or by way of the other molecules. It kept only paths on which the named etchant breaks the named bond, though a water may bind the centre too, and which leave the cluster's other bonds whole. So an attack by another of the molecules, on another bond or on a capping group may be faster. Most of that search ran on a quicker network that we taught to copy the potential, which then refined the lowest. All structures are closed shells, so no path by way of radicals, or of the solid's own electrons and holes, was searched.", "structures_and_vibrations": "B3LYP-D4 in PySCF, in a C-PCM continuum of water with SMD's radii (but at least 2 Å for metals), then converged the lowest candidates, followed each saddle downhill to both its ends by relaxations in short steps, and gave the vibrations, by differences of its forces. Its basis is def2-SVP on H to F, and def2-TZVP on heavier atoms without the main groups' f functions, with diffuse functions on N, chalcogens and halogens. Every structure, vibration and energy here is from DFT or beyond. ", "energies": "Final energies are single points by PySCF, in the def2-TZVPD basis with density fitting, in SMD's continuum of water at 25 °C, with SMD18's radii for Br and I and at least 2 Å for each metal. Elements past Kr have def2's scalar-relativistic core potentials, and there is no other relativity, no spin–orbit coupling and no counterpoise correction. The second continuum is C-PCM, with 1.2 times the van der Waals radii (1.32 Å for H, and at least 2.4 Å for metals) and no surface tensions. The values in a vacuum are on the same structures. There most ions with two or more negative charges don't bind their last electrons, which only the basis holds in. CCSD(T) is a composite estimate of its basis limit in a vacuum, with ωB97M-V's solvation energy added: Hartree–Fock in quadruple zeta, MP2's correlation extrapolated from triple and quadruple zeta (both by PySCF), and Psi4's DLPNO-CCSD(T) less its local MP2 in triple zeta, with its normal cut-offs, but for a tight one on pairs and looser ones on triples. The bases are jun-cc-pV(n+d)Z for H, B to F and Al to Cl, cc-pwCVnZ for the d block, and aug-cc-pwCVnZ less its highest diffuse shell for the heavier p block, with core potentials from Cu on. The d block's outer cores and the heavier p block's d shells are correlated, and other cores are frozen. On 14 small reactions of ours, the local approximation was 0.014 eV (0.6% of their mean size) from canonical CCSD(T) on average, and at most 0.04 eV (3%), and bound every complex a little too weakly.", "charges_and_bond_orders": "Charges, Wiberg's bond orders (both in intrinsic atomic orbitals) and frontier levels are ωB97M-V's in SMD. Atoms are numbered by their lines in that point's own structure, and angles are in degrees.", "free_energies": "A free energy adds to each method's energy the zero-point and thermal terms of a rigid rotor and harmonic oscillator, with Grimme's free-rotor entropy for soft modes, at 1 mol/L. Each state is the lowest arrangement that was found for it, with no symmetry number or entropy of conformers, so values are for one bond. Changes of conformer and of hydrogen bonds, the moves of protons away from an intermediate's centre or within the reactants' and products' complexes, and a metal's uptake of water are all taken to be fast.", "barriers_and_rates": "The barrier is the largest rise in free energy along the path, from the separate reactants, their complex, or any intermediate that is reached before that rise's top. B3LYP-D4, with estimated thermal terms, judges which minima off the path are so reached. But where such a minimum seemed deep enough to raise the barrier, and its way in lay within about 30 kJ/mol of that top, ωB97M-V at 25 °C settles it for all methods. Every method's barrier is along the path that is lowest by ωB97M-V, which needn't be its own lowest. Rates are Eyring's, with no tunnelling or recrossing. The continuum is that of pure water at 25 °C at every temperature, which is a rough stand-in for a hot or concentrated bath, and its own entropy is counted in the energy. Bringing molecules together costs a gas's entropy here, so a barrier from the separate reactants probably grows too fast with temperature, by roughly 15 kJ/mol in 100 K, and these rates give no reliable activation energy."}, "known_errors": "These calculations missed their check against measurements, in every method. On 31 measured rates of molecules in water, ωB97M-V's barriers are 13 kJ/mol (17%) off on average, which is over a hundredfold in rate. It orders 49 of 53 clearly different pairs of molecules' rates rightly, but its differences are about as far off as the measured ones are large. Against 19 etch rates of Si, Ge and their compounds, each taken as one site's barrier, it's 27 kJ/mol (30%) off, and orders only 16 of 21 clear pairs rightly, so it doesn't predict selectivities. Its 22 activation energies are 30 kJ/mol (51%) too low on average. No molecule tested an oxidation, fluoride's attack on Si, or any bond of Si or Ge but Si–O, and nothing tested HfO₂, ZrO₂, a low-k film or any III–V compound but AlN. For Si–N bonds, ωB97M-V's barriers are 38 kJ/mol (40%) too low on average against six etch rates of silicon nitride, and they wrongly make it faster than silica in dilute HF. In our own tests, three new searches in place of the one, with an earlier and less thorough way of following them up, moved 102 barriers by 4 kJ/mol (6%) on average, 13 of them by over 10, and by at most 26. Converging and vibrating the structures again in a triple-zeta basis on every atom moved 21 smaller cases' barriers by 1.2 kJ/mol (1.4%) on average, and by at most 4. The forces leave out the grid's response. Adding it, on a finer grid, moved 34 structures' free energies by 0.3 kJ/mol on average (0.4% of a typical barrier), and by at most 3.", "separate_reactants": {"about": "The zero of every level is the cluster alone at 1 mol/L, and the etchant together with its waters at 1 mol/L, each in the continuum.", "cluster": {"centre": "Si2", "centre's_charge": 1.8, "centre's_neighbours": [{"atoms": "Si2–N6", "group": "NH(Si), which leaves", "length_ang": 1.714, "bond_order": 0.77, "charge": -1.21, "hydrogen_bonds_accepted": 0}, {"atoms": "Si2–O1", "group": "OH", "length_ang": 1.656, "bond_order": 0.73, "charge": -0.91, "hydrogen_bonds_accepted": 0, "angle_from_the_leaving_atom": 102}, {"atoms": "Si2–O3", "group": "OH", "length_ang": 1.655, "bond_order": 0.76, "charge": -0.91, "hydrogen_bonds_accepted": 0, "angle_from_the_leaving_atom": 111}, {"atoms": "Si2–C4", "group": "CH₂(Si)", "length_ang": 1.851, "bond_order": 0.77, "charge": -1.14, "angle_from_the_leaving_atom": 115}], "highest_filled_eV": -9.756, "lowest_empty_eV": 0.785}, "etchant_with_its_waters": {"molecules": "HF + 3 H₂O", "highest_filled_eV": -11.694}}, "mechanism": "associative: the centre takes a new group, and the bond breaks afterwards", "lowest_path_found": [{"point": "the reactants' complex", "molecules": "Si₃CH₁₂NO₂⁺ + F⁻ + 3 H₂O", "free_energy_at_25_C_kJ_per_mol": {"ωB97M-V": 33.1, "PBE0-D3(BJ)": 23.4, "r²SCAN-D4": 21.4, "LC-ωPBE-D3(BJ)": 28.4, "ωB97M-V in C-PCM": 35.4}, "energy_without_thermal_terms_by_ωB97M-V_kJ_per_mol": -32.7, "centre": "Si2", "centre's_charge": 1.79, "centre's_neighbours": [{"atoms": "Si2–N6", "group": "NH₂(Si), which leaves", "length_ang": 1.851, "bond_order": 0.54, "charge": -0.97, "hydrogen_bonds_accepted": 0}, {"atoms": "Si2–O1", "group": "OH", "length_ang": 1.617, "bond_order": 0.84, "charge": -0.93, "hydrogen_bonds_accepted": 0, "angle_from_the_leaving_atom": 106}, {"atoms": "Si2–O3", "group": "OH", "length_ang": 1.618, "bond_order": 0.82, "charge": -0.93, "hydrogen_bonds_accepted": 0, "angle_from_the_leaving_atom": 104}, {"atoms": "Si2–C4", "group": "CH₂(Si)", "length_ang": 1.836, "bond_order": 0.82, "charge": -1.12, "angle_from_the_leaving_atom": 107}]}, {"point": "saddle 1", "what": "Between the two ends of its descents, Si2–F8 forms.", "unstable_mode_per_cm": "68i", "that_mode_mostly_changes": ["Si2–F8"], "free_energy_at_25_C_kJ_per_mol": {"ωB97M-V": 52.0, "PBE0-D3(BJ)": 55.2, "r²SCAN-D4": 47.1, "LC-ωPBE-D3(BJ)": 53.3, "ωB97M-V in C-PCM": 59.3}, "energy_without_thermal_terms_by_ωB97M-V_kJ_per_mol": -15.9, "centre": "Si2", "centre's_charge": 1.78, "centre's_neighbours": [{"atoms": "Si2–N6", "group": "NH₂(Si), which leaves", "length_ang": 1.881, "bond_order": 0.52, "charge": -0.94, "hydrogen_bonds_accepted": 0}, {"atoms": "Si2–O1", "group": "OH", "length_ang": 1.625, "bond_order": 0.82, "charge": -0.91, "hydrogen_bonds_accepted": 0, "angle_from_the_leaving_atom": 96}, {"atoms": "Si2–O3", "group": "OH", "length_ang": 1.628, "bond_order": 0.79, "charge": -0.91, "hydrogen_bonds_accepted": 0, "angle_from_the_leaving_atom": 95}, {"atoms": "Si2–C4", "group": "CH₂(Si)", "length_ang": 1.845, "bond_order": 0.8, "charge": -1.12, "angle_from_the_leaving_atom": 103}, {"atoms": "Si2–F8", "group": "F", "length_ang": 2.626, "bond_order": 0.1, "charge": -0.65, "hydrogen_bonds_accepted": 3, "angle_from_the_leaving_atom": 176}]}, {"point": "intermediate 1", "what": "an adduct", "molecules": "Si₃CH₁₂NO₂F + 3 H₂O", "free_energy_at_25_C_kJ_per_mol": {"ωB97M-V": -7.1, "PBE0-D3(BJ)": -0.9, "r²SCAN-D4": -6.9, "LC-ωPBE-D3(BJ)": -3.2, "ωB97M-V in C-PCM": -4.0}, "energy_without_thermal_terms_by_ωB97M-V_kJ_per_mol": -76.9, "centre": "Si2", "centre's_charge": 1.81, "centre's_neighbours": [{"atoms": "Si2–N6", "group": "NH₂(Si), which leaves", "length_ang": 2.068, "bond_order": 0.36, "charge": -0.94, "hydrogen_bonds_accepted": 0}, {"atoms": "Si2–O1", "group": "OH", "length_ang": 1.675, "bond_order": 0.72, "charge": -0.9, "hydrogen_bonds_accepted": 0, "angle_from_the_leaving_atom": 83}, {"atoms": "Si2–O3", "group": "OH", "length_ang": 1.67, "bond_order": 0.7, "charge": -0.89, "hydrogen_bonds_accepted": 1, "angle_from_the_leaving_atom": 85}, {"atoms": "Si2–C4", "group": "CH₂(Si)", "length_ang": 1.873, "bond_order": 0.75, "charge": -1.12, "angle_from_the_leaving_atom": 91}, {"atoms": "Si2–F8", "group": "F", "length_ang": 1.712, "bond_order": 0.51, "charge": -0.65, "hydrogen_bonds_accepted": 0, "angle_from_the_leaving_atom": 174}], "imaginary_modes_counted_as_real_per_cm": ["11i"]}, {"point": "saddle 2", "what": "Between the two ends of its descents, Si2–N6 breaks.", "unstable_mode_per_cm": "132i", "that_mode_mostly_changes": ["Si2–N6"], "free_energy_at_25_C_kJ_per_mol": {"ωB97M-V": -5.8, "PBE0-D3(BJ)": 2.8, "r²SCAN-D4": -5.0, "LC-ωPBE-D3(BJ)": 2.6, "ωB97M-V in C-PCM": -4.7}, "energy_without_thermal_terms_by_ωB97M-V_kJ_per_mol": -72.8, "centre": "Si2", "centre's_charge": 1.85, "centre's_neighbours": [{"atoms": "Si2–N6", "group": "NH₂(Si), which leaves", "length_ang": 2.493, "bond_order": 0.18, "charge": -0.98, "hydrogen_bonds_accepted": 0}, {"atoms": "Si2–O1", "group": "OH", "length_ang": 1.647, "bond_order": 0.74, "charge": -0.89, "hydrogen_bonds_accepted": 1, "angle_from_the_leaving_atom": 84}, {"atoms": "Si2–O3", "group": "OH", "length_ang": 1.656, "bond_order": 0.74, "charge": -0.9, "hydrogen_bonds_accepted": 0, "angle_from_the_leaving_atom": 79}, {"atoms": "Si2–C4", "group": "CH₂(Si)", "length_ang": 1.857, "bond_order": 0.77, "charge": -1.13, "angle_from_the_leaving_atom": 84}, {"atoms": "Si2–F8", "group": "F", "length_ang": 1.664, "bond_order": 0.56, "charge": -0.62, "hydrogen_bonds_accepted": 0, "angle_from_the_leaving_atom": 176}]}, {"point": "the products' complex", "molecules": "Si₂CH₇O₂F + SiH₅N + 3 H₂O", "free_energy_at_25_C_kJ_per_mol": {"ωB97M-V": -35.3, "PBE0-D3(BJ)": -37.7, "r²SCAN-D4": -41.6, "LC-ωPBE-D3(BJ)": -33.2, "ωB97M-V in C-PCM": -30.5}, "energy_without_thermal_terms_by_ωB97M-V_kJ_per_mol": -90.5, "centre": "Si2", "centre's_charge": 1.9, "centre's_neighbours": [{"atoms": "Si2–N6", "group": "NH₂(Si), which leaves", "length_ang": 3.787, "bond_order": 0, "charge": -0.98, "hydrogen_bonds_accepted": 1}, {"atoms": "Si2–O1", "group": "OH", "length_ang": 1.624, "bond_order": 0.8, "charge": -0.94, "hydrogen_bonds_accepted": 0}, {"atoms": "Si2–O3", "group": "OH", "length_ang": 1.637, "bond_order": 0.74, "charge": -0.89, "hydrogen_bonds_accepted": 2}, {"atoms": "Si2–C4", "group": "CH₂(Si)", "length_ang": 1.842, "bond_order": 0.77, "charge": -1.15}, {"atoms": "Si2–F8", "group": "F", "length_ang": 1.622, "bond_order": 0.62, "charge": -0.59, "hydrogen_bonds_accepted": 0}]}], "barrier": {"at_25_C_kJ_per_mol": {"ωB97M-V": 52.0, "PBE0-D3(BJ)": 55.2, "r²SCAN-D4": 47.1, "LC-ωPBE-D3(BJ)": 53.3, "ωB97M-V in C-PCM": 59.3}, "range_over_the_methods_kJ_per_mol": 12.2, "that_range_as_percent_of_ωB97M-V's_barrier": 23, "by_ωB97M-V_it_runs": "from the separate reactants to saddle 1", "its_parts_by_ωB97M-V_kJ_per_mol": {"energy_in_a_vacuum": 20.9, "the_continuum": -36.8, "zero_point_energy": 15.4, "thermal_enthalpy": -1.1, "minus_T_times_entropy": 53.7}, "the_same_rise_by_the_structures'_B3LYP-D4_kJ_per_mol": 52.4}, "rates": [{"celsius": 25, "barrier_by_ωB97M-V_kJ_per_mol": 52.0, "log10_of_the_rate_per_second_with_1_mol_per_L_of_etchant": {"ωB97M-V": 3.7, "PBE0-D3(BJ)": 3.1, "r²SCAN-D4": 4.5, "LC-ωPBE-D3(BJ)": 3.5, "ωB97M-V in C-PCM": 2.4}, "log10_of_the_dilute_rate_constant_from_the_separate_reactants_by_ωB97M-V_L_per_mol_s": 3.7}, {"celsius": 80, "barrier_by_ωB97M-V_kJ_per_mol": 62.6, "log10_of_the_rate_per_second_with_1_mol_per_L_of_etchant": {"ωB97M-V": 3.6, "PBE0-D3(BJ)": 3.1, "r²SCAN-D4": 4.3, "LC-ωPBE-D3(BJ)": 3.4, "ωB97M-V in C-PCM": 2.5}}], "net_reaction": {"about": "That bond's reaction with the neutral reagent, between separate molecules in the continuum with no explicit water, each at 1 mol/L but for water, which is pure. Against eight measured equilibria, ωB97M-V's net reactions are 28 kJ/mol (109%) too favourable for the four in which HF replaces a borate's OH, and 6 (47%) off on average for the rest. Against the NBS tables (Wagman et al., J. Phys. Chem. Ref. Data 11, Suppl. 2, 1982), ωB97M-V in SMD hydrates a lone HF 14 kJ/mol (43%) too weakly, and a water 4 kJ/mol (16%) too strongly, which by itself makes the side with HF too high.", "smiles": "F + O[Si](O)(C[SiH3])N[SiH3] >> N[SiH3] + O[Si](O)(F)C[SiH3]", "free_energy_at_25_C_kJ_per_mol": {"ωB97M-V": -76.6, "PBE0-D3(BJ)": -71.6, "r²SCAN-D4": -81.1, "LC-ωPBE-D3(BJ)": -70.3, "CCSD(T)": -75.4, "ωB97M-V in C-PCM": -78.3}, "energy_without_thermal_terms_by_ωB97M-V_kJ_per_mol": -68.1}, "other_saddles_or_held_points": {"about": "These are the structures' own B3LYP-D4 energies, with no thermal terms, above the reactants' complex. None is on the paths above.", "list": [{"between": ["intermediate 1", "an adduct"], "is_a_saddle": true, "energy_kJ_per_mol": 45.1, "changing_bonds_ang": ["N–H 1.39", "O–H 1.16"]}, {"between": ["the reactants' complex", "an adduct"], "is_a_saddle": true, "energy_kJ_per_mol": 57.2, "changing_bonds_ang": ["Si–F 1.98", "F–H 1.44", "O–H 1.03", "O–H 1.12", "O–H 1.34"]}]}, "starts_in_the_search": 9384, "series": ["Si(OH)₂R–NHSiH₃, in which what changes is the group R on the centre", "Si(CH₂SiH₃)(OH)₂–NHSiH₃ with each etchant"], "structures_ang": {"the separate cluster": ["O 1.724 0.617 -0.516", "Si 0.727 -0.699 -0.399", "O 1.477 -2.098 -0.866", "C -0.741 -0.536 -1.515", "Si -1.819 0.973 -1.259", "N 0.370 -0.731 1.277", "Si 0.544 0.531 2.450", "H 1.904 0.996 -1.389", "H 2.237 -2.396 -0.343", "H -1.373 -1.432 -1.381", "H -0.397 -0.545 -2.565", "H -2.964 0.970 -2.208", "H -1.047 2.224 -1.479", "H -2.369 1.009 0.122", "H -0.027 -1.601 1.632", "H 0.018 1.818 1.931", "H -0.223 0.139 3.658", "H 1.958 0.762 2.850"], "the reactants' complex": ["O -0.932 1.081 1.141", "Si -0.065 0.890 -0.209", "O -0.663 -0.128 -1.316", "C 0.352 2.516 -0.953", "Si -1.061 3.487 -1.720", "N 1.530 0.109 0.312", "Si 2.545 -0.709 -0.967", "F -1.118 -2.961 1.660", "O -1.138 -2.654 -0.881", "O 1.176 -1.905 2.128", "O -2.376 -0.804 2.237", "H -1.486 0.342 1.548", "H -0.855 -1.103 -1.131", "H 0.809 3.144 -0.167", "H 1.119 2.366 -1.732", "H -0.564 4.792 -2.227", "H -1.657 2.739 -2.856", "H -2.127 3.749 -0.719", "H 2.096 0.818 0.803", "H 1.870 -1.982 -1.271", "H 3.879 -0.913 -0.369", "H 2.595 0.196 -2.130", "H 0.284 -2.340 1.985", "H 1.337 -0.628 1.063", "H -0.396 -3.164 -1.240", "H -1.121 -2.821 0.110", "H 1.167 -1.588 3.044", "H -1.939 -1.681 2.020", "H -3.259 -0.846 1.839"], "saddle 1": ["O 1.292 -0.076 1.614", "Si 0.104 -0.507 0.592", "O 0.529 -1.221 -0.808", "C -1.476 0.444 0.639", "Si -2.615 0.207 -0.833", "N -0.341 -2.114 1.462", "Si 0.789 -3.540 1.219", "F 0.861 1.653 -0.695", "O 2.431 2.326 1.202", "O 1.409 0.343 -2.810", "O -0.850 3.568 -1.267", "H 1.729 0.815 1.555", "H 0.874 -0.712 -1.589", "H -2.026 0.154 1.552", "H -1.245 1.516 0.725", "H -1.961 0.629 -2.096", "H -3.857 1.004 -0.659", "H -2.998 -1.224 -0.963", "H -0.437 -1.916 2.469", "H 0.411 -4.153 -0.065", "H 2.163 -3.011 1.232", "H 0.537 -4.445 2.358", "H 1.293 1.013 -2.079", "H -1.288 -2.402 1.172", "H 1.857 2.248 0.390", "H 2.044 3.044 1.726", "H 2.365 0.280 -2.957", "H -0.224 2.825 -1.064", "H -1.369 3.251 -2.020"], "intermediate 1": ["O -0.581 1.161 2.728", "Si -0.557 1.000 1.061", "O -0.568 -0.519 0.367", "C -0.141 2.457 -0.040", "Si 0.120 1.988 -1.832", "N 1.455 0.632 1.365", "Si 1.870 -0.588 2.617", "F -2.254 1.184 0.922", "O -2.695 -1.545 -0.971", "O 1.187 -1.934 -1.124", "O -0.941 -2.992 -2.518", "H -1.463 1.329 3.093", "H -1.424 -0.826 -0.026", "H -0.974 3.180 -0.009", "H 0.764 2.987 0.300", "H -1.077 1.307 -2.392", "H 1.279 1.065 -1.976", "H 0.394 3.187 -2.670", "H 1.864 0.377 0.459", "H 3.147 -1.230 2.225", "H 0.805 -1.603 2.697", "H 2.037 0.129 3.897", "H -3.247 -2.161 -0.466", "H -2.145 -2.115 -1.565", "H 1.892 1.528 1.610", "H 1.687 -1.291 -1.650", "H 0.596 -1.380 -0.553", "H -0.111 -2.636 -2.111", "H -0.920 -2.692 -3.439"], "saddle 2": ["O 0.139 0.722 -1.041", "Si 1.140 -0.581 -1.149", "O 0.855 -1.667 -2.367", "C 1.967 -1.194 0.397", "Si 1.678 -0.177 1.945", "N -0.836 -1.816 -0.260", "Si -2.123 -2.043 -1.435", "F 2.401 0.248 -1.851", "O -2.210 0.846 0.267", "O -1.219 2.914 1.759", "O 0.830 3.200 -0.064", "H -0.749 0.677 -0.601", "H 1.424 -1.563 -3.144", "H 1.671 -2.232 0.616", "H 3.055 -1.203 0.212", "H 0.231 -0.092 2.272", "H 2.375 -0.790 3.107", "H 2.196 1.205 1.778", "H -1.138 -1.305 0.573", "H -3.441 -2.229 -0.774", "H -2.215 -0.864 -2.324", "H -1.810 -3.254 -2.226", "H -2.932 1.197 -0.276", "H -1.941 1.595 0.857", "H -0.436 -2.701 0.058", "H -0.853 2.589 2.596", "H -0.432 3.077 1.182", "H 1.694 3.126 0.368", "H 0.680 2.316 -0.477"], "the products' complex": ["O -1.555 0.794 -2.206", "Si -0.092 1.008 -1.536", "O 0.499 -0.440 -1.049", "C -0.014 2.265 -0.192", "Si -1.145 2.016 1.287", "N 2.682 -0.599 0.480", "Si 2.329 -0.407 2.188", "F 0.826 1.529 -2.769", "O -3.323 -0.597 -0.768", "O -1.300 -2.058 0.373", "O 0.510 -2.624 -2.806", "H -2.260 0.308 -1.690", "H -0.609 -1.535 -0.089", "H 1.027 2.306 0.178", "H -0.239 3.257 -0.623", "H -2.567 2.161 0.883", "H -0.849 3.026 2.335", "H -0.967 0.666 1.877", "H 3.338 0.091 0.103", "H 1.893 0.993 2.389", "H 3.494 -0.684 3.068", "H 1.235 -1.347 2.526", "H 3.039 -1.523 0.220", "H -2.689 -1.168 -0.264", "H -3.746 -0.036 -0.100", "H 1.343 -0.480 -0.466", "H -1.179 -1.847 1.312", "H -0.187 -3.211 -2.478", "H 0.502 -1.865 -2.184"]}, "run_times": ["search by a learned potential (OrbMol-v2) plus a model of solvation (29 atoms): 715 s on 32 vCPUs (AMD EPYC).", "convergence of saddles, with the descents to their ends, by B3LYP-D4 in C-PCM water, in PySCF, 4 runs (29 atoms): 666 to 1,690 s each on 8 vCPUs (AMD EPYC).", "relaxation of the lowest candidates by B3LYP-D4 in C-PCM water, in PySCF, 4 runs (18 to 29 atoms): 223 to 476 s each on 8 vCPUs (AMD EPYC).", "vibrations by B3LYP-D4 in C-PCM water, in PySCF, 5 runs (29 atoms): 534 to 824 s each on 32 vCPUs (AMD EPYC, Intel Xeon).", "search by a learned potential (OrbMol-v2) plus a model of solvation, 3 runs (11 to 18 atoms): 39 to 238 s each on 16 vCPUs (AMD EPYC).", "vibrations by B3LYP-D4 in C-PCM water, in PySCF (18 atoms): 230 s on 16 vCPUs (Intel Xeon).", "relaxation of the lowest candidates by B3LYP-D4 in C-PCM water, in PySCF, 4 runs (2 to 13 atoms): 12 to 165 s each on 4 vCPUs (AMD EPYC).", "vibrations by B3LYP-D4 in C-PCM water, in PySCF, 4 runs (2 to 13 atoms): 7 to 311 s each on 4 vCPUs (AMD EPYC).", "search by a learned potential (OrbMol-v2) plus a model of solvation, 2 runs (2 to 7 atoms): 11 to 22 s each on 4 vCPUs (AMD EPYC).", "def2-TZVPD single points in PySCF, in four functionals in SMD water, and in ωB97M-V also in C-PCM and a vacuum, 10 runs (2 to 29 atoms): 11 to 1,143 s each on 4 vCPUs (AMD EPYC, Intel Xeon)."]}